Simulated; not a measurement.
{"formula": "FeGa2S4", "space_group": "P-3m1", "property": "altermagnetism and spin splitting", "method": {"name": "r²SCAN+rVV10", "program": "dft", "known_error": "Its classing of a given order agreed with a second analysis for all 137 antiferromagnets in our tests, so it is as sure as the calculated order and structure."}, "notes": ["These values belong to the calculated collinear order, which may well not be the real one, and another order would have others.", "The remaining notes are on the crystal's structure and ground state.", "A real form can lie above another if it is made at high pressure or temperature. DFT can also misrank two forms, as r²SCAN puts rutile above anatase, and hcp Co above bcc.", "Without a U, the gap in r²SCAN+rVV10 of a compound with moments on an open d shell can be several times too narrow.", "r²SCAN+rVV10 can choose the wrong magnetic order, or give one to a crystal that really has none."], "caution": "The crystal's structure or ground state is in some doubt; see the notes after the results.", "values": {"is_altermagnet": false, "largest_spin_moment_within_a_sphere_μB": 3.43}, "structure": {"cell": {"a": 3.638, "c": 12.182}, "sites": [["Fe", "1a", 0, 0, 0], ["Ga", "2d", "1/3", "2/3", 0.2864], ["S", "2d", "1/3", "2/3", 0.1059], ["S", "2d", "1/3", "2/3", 0.6305]], "relaxed_in": "r²SCAN+rVV10", "starting_structure": "a measured one from the Crystallography Open Database"}, "ground_state": {"method": "r²SCAN+rVV10", "program": "dft", "energy_above_hull_meV_per_atom": 27, "magnetic_order": "antiferromagnetic"}, "notes_on_the_results": {"notes": ["In the calculated order, spins are opposed in 1/3 of the Fe–Fe pairs at 3.64 Å. The real crystal's pattern can be another.", "It isn't an altermagnet, since a translation takes one spin's atoms to the other's, which makes the two spins' bands the same at every k-point. None of the orders that were searched is one.", "The remaining notes are on the crystal's structure and ground state.", "The crystal lies 27 meV per atom above another structure of this formula, one from our own calculations in space group P-42m.", "In its magnetic order, a distortion shifts atoms by up to 0.07 Å, which is averaged out in the structure that is given."]}}